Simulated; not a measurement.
{"formula": "TbMn4Al8", "space_group": "I4/mmm", "property": "magnetic ground state among collinear orders", "method": {"name": "r²SCAN", "program": "our DFT code", "known_error": "On metals of V to Ni other than oxides and halides in our tests, it told rightly whether a magnet has a net moment or is an antiferromagnet in 82 of 96, made strong magnets' net moments 14% too large on average, and gave moments to 13 of 22 that have no magnetic order. Its competing phases and elements may have used one too. Put on one zero, their energies agreed within 0.13 meV per atom in nine of ten, but about one magnetic run in fifty ended in another state."}, "notes": ["The moments are spins alone, and a site's is that within a sphere whose radius is about 0.4 of its atom's shortest bond.", "Tb is calculated as trivalent, with its 4f electrons held in the core, so their moment and levels are left out. Its PAW file is pslibrary's, regenerated with an added f projector that was set by agreement with VASP.", "r²SCAN can give a metal moments that are too large, or that the real one lacks, and can choose the wrong order."], "caution": "Some of these results are doubtful; see the notes after them.", "structure": {"cell": {"a": 8.897, "c": 5.088}, "sites": [["Tb", "2a", 0, 0, 0], ["Mn", "8f", 0.25, 0.25, 0.25], ["Al", "8i", 0.3423, 0, 0], ["Al", "8j", 0.2787, 0.5, 0]], "relaxed_in": "r²SCAN", "starting_structure": "a calculated one from the Materials Project"}, "values": {"magnetic_order_without_4f_moments": "antiferromagnetic", "kind_of_order_is_decided_in_this_method": true, "net_moment_without_4f_moments_μB_per_formula_unit": 0.0, "site_moments_without_4f_moments_μB": {"Mn": [2.75, -2.75]}, "list_of_orders": [{"order": "the ground state's order (spins opposed in all of the Mn–Mn pairs at 2.60 Å and all at 4.42 Å)", "energy_meV_per_magnetic_atom": -3.8}, {"order": "parallel spins", "energy_meV_per_magnetic_atom": 0}, {"order": "spins opposed in half of the Mn–Mn pairs at 2.60 Å and half at 4.42 Å", "energy_meV_per_magnetic_atom": 12.7}, {"order": "spins opposed in none of the Mn–Mn pairs at 2.60 Å and 1/4 at 4.42 Å", "energy_meV_per_magnetic_atom": 31}]}, "ground_state": {"method": "r²SCAN", "program": "our DFT code", "energy_above_hull_meV_per_atom": 0}, "notes_on_the_results": {"notes": ["By their coarse meshes of k-points, the list's energies can be several meV off.", "Spins are opposed in all of the Mn–Mn pairs at 2.54 Å. The spins form alternating (111) layers, 2.0 Å apart.", "This is the lowest state found from 12 collinear starts. The list's distances and energies, per Mn, are from rougher runs with fewer k-points, on the structure relaxed from parallel spins. With the two compared states relaxed and with the full k-points, this state lies 21 meV per Mn below parallel spins. The list leaves out further states, from +52 up.", "By our own fit to the orders' energies, the couplings compete. So a non-collinear order, which this search leaves out, may be lower.", "This order ends lower than in the list, after a relaxation that strains the crystal by up to 2.2% and shifts atoms by up to 0.04 Å."]}}